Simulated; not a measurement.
{"material": "amorphous SiO₂/largely crystalline HfO₂ with an oxide layer of 50% C and 50% Dy", "family": "dipole layers between amorphous silica and largely crystalline hafnia", "design": {"dopant": "Dy", "codopant": "C", "share": 50}, "added_cations_1e14_per_cm2": {"C": 3.63, "Dy": 3.63}, "method": "Learned potentials made this structure. NEP89 quenched the two films, and PET-MAD relaxed them, and then, with every mass set to 25 u, melted the middle of the stack at 5000 K, held it at 3200 K for 4.5 ps, cooled it to 1400 K in 9 ps and then to 100 K, and relaxed it. r²SCAN in our DFT code at 500 eV (PAW, Γ point, dipole correction) then relaxed it for up to 12 steps, towards 0.12 eV/Å. Atoms tagged 0 stayed where the potentials put them, and those tagged 2 moved as one body. The undoped stacks' and crystalline oxides' values were calculated beforehand in our DFT code, with the same PAW files. A threshold shift is the vacuum step of a blank, which is the same stack with a layer of HfO₂, less this stack's. The learned potential is poor for open 4f shells, so it melted Y in place of Dy, and only the DFT relaxation tells the two apart. There Dy is trivalent, with its 4f electrons held in the core, so their levels are left out of the gap. In trials with C alone, no chain of bonds joined the silica to the hafnia in 12 of 16 cells. The shift of such a cell is that of two separate faces with the oxide between them, and not of a bonded gate stack. About half of the carbon was free CO₂.", "check_against_measurements": "This method missed its check: for six elements, differences between mean shifts were 0.32 V off, where 0.25 was allowed and predicting no change gives 0.44. That supports a large change's direction, and not its size. The other quantities are unchecked. No measured shift was compared for C. Measured with Dy alone, in other stacks: about −0.25 V from a 1 nm cap, of which an unknown share reached the interface (Van Elshocht et al., Journal of Vacuum Science and Technology B 27, 209, 2009).", "limits": "There is no silicon channel, gate metal or fixed charge, and the layer was put at the interface by hand. The potentials have no explicit long-range electrostatics. PET-MAD's energies favour large dipoles more than r²SCAN's do, so it probably exaggerates differences between layers. The slab's free faces can set its gap. The melt's height is fixed by an assumed volume for each oxide, which the added thickness mostly repeats.", "note": "This is one small glass. Its step scatters from glass to glass by 0.6 to 1.2 V, depending on the layer, so only the mean of many is a prediction. A state's shares are as our DFT code divides it among the atoms, and another division would give other shares.", "caution": "Some of these results are doubtful; see the notes after them.", "zero_of_the_shifts": "The blank only adds HfO₂ to HfO₂, which should shift nothing, yet its vacuum step lies 0.26 ± 0.05 V from that of the stack with no layer, for an unknown cause. So the zero of these shifts is unsure by about that much, and those from the blank were mostly more negative than the measured ones.", "threshold_shift_of_all_cells_V": {"mean": -0.302, "standard_error": 0.087, "cells": 124, "mean_from_the_stack_with_no_layer": -0.033}, "r2SCAN": {"vacuum_step_hafnia_less_silica_eV": -0.127, "slab_gap_eV": 4.076, "highest_filled_state_shares": {"O": 0.95, "Si": 0.0, "Hf": 0.05, "C": 0.0, "Dy": 0.0}, "lowest_empty_state_shares": {"O": 0.67, "Si": 0.3, "Hf": 0.01, "C": 0.01, "Dy": 0.01}, "threshold_shift_V": -0.9, "largest_force_left_eV_per_angstrom": 0.086, "dopants": {"C": {"effective_coordination_number": 2.71, "oxygen_bond_angstrom": 1.253, "share_of_its_oxygens_on_Si": 0.0, "share_of_its_oxygens_on_Hf": 0.36}, "Dy": {"effective_coordination_number": 5.58, "oxygen_bond_angstrom": 2.273, "share_of_its_oxygens_on_Si": 0.05, "share_of_its_oxygens_on_Hf": 0.71}}, "Si_O_Si_bridges": 48, "oxygens_on_one_Si": 0, "O_O_bonds": 0}, "structure_from_the_learned_potentials": {"cell_angstrom": [10.5, 10.5, 30.0], "elements": "O Si O Si O O O O O O Si O Si O O O O Si O Si O O O Si O O Si O O O O Si Si Si O O Si O Si O O O O O O O Si Si Si O Si O Si Si O Si O O O O Si O Si Si O O O O O O Si O O Hf O O O O O O O Hf O O Hf O O Hf Hf Hf Hf O O O O O Hf O O O O O Hf O Hf Hf Hf O Hf O Hf Hf O O O Hf O Hf Hf O O O O Hf O O O O O O Hf O O Hf O O Hf O O Hf Hf O O O C O O O Dy O O O Dy O Dy C O Dy C C O O O O O O", "tags": "1000110001011011010110111001100111110001110011100010011110000100000001001121121222111222111222112121122121211221121121122122122221122211211222111111111111111111111111", "positions_angstrom": [[1.107, 3.107, 10.373], [8.499, 0.38, 6.535], [6.005, 5.307, 8.127], [9.253, 5.872, 7.07], [6.964, 2.183, 12.141], [6.944, 3.875, 10.111], [2.183, 1.842, 8.316], [8.112, 10.235, 7.978], [0.698, 2.908, 6.395], [6.126, 9.041, 9.426], [9.8, 2.844, 7.242], [9.472, 5.577, 10.534], [0.982, 1.821, 9.393], [5.594, 0.103, 7.509], [2.881, 3.558, 12.185], [9.063, 0.862, 11.4], [1.512, 9.627, 7.984], [6.401, 8.561, 10.937], [10.091, 1.973, 8.579], [9.066, 7.041, 9.95], [4.362, 3.926, 9.887], [7.318, 10.379, 5.523], [6.844, 1.012, 9.835], [4.036, 4.417, 11.408], [6.897, 9.864, 11.819], [7.854, 5.862, 6.238], [1.434, 7.113, 6.221], [0.149, 9.565, 12.482], [2.963, 8.273, 9.893], [1.994, 0.681, 5.955], [9.397, 4.352, 7.609], [0.459, 8.046, 11.995], [0.103, 0.519, 11.759], [1.311, 3.166, 11.98], [10.099, 6.777, 12.824], [4.975, 8.02, 11.569], [5.011, 2.874, 6.32], [5.503, 6.865, 6.02], [4.252, 7.87, 6.028], [7.668, 7.51, 10.721], [2.066, 7.807, 12.17], [0.924, 0.505, 10.345], [9.069, 6.907, 8.334], [4.816, 9.271, 5.312], [10.312, 7.97, 10.49], [3.502, 5.93, 11.246], [6.9, 3.767, 11.75], [2.5, 8.381, 8.376], [2.096, 2.129, 6.711], [8.59, 2.023, 6.513], [3.416, 7.53, 11.25], [5.71, 4.23, 5.739], [5.738, 3.947, 9.004], [9.589, 5.272, 12.107], [8.136, 4.604, 12.468], [7.451, 0.853, 11.34], [0.823, 1.732, 12.608], [1.685, 7.072, 7.84], [0.053, 6.23, 6.102], [9.991, 10.393, 6.229], [1.025, 9.971, 6.454], [5.451, 4.353, 12.228], [6.66, 10.376, 8.69], [6.28, 5.552, 6.526], [3.852, 8.416, 7.494], [5.303, 1.534, 5.438], [3.381, 3.003, 6.286], [5.571, 2.79, 7.865], [1.128, 8.597, 5.626], [1.661, 5.438, 15.564], [5.718, 0.02, 5.886], [2.946, 6.941, 5.535], [0.973, 5.239, 21.033], [6.416, 10.423, 20.301], [6.39, 9.257, 22.868], [9.672, 5.279, 18.992], [10.275, 9.847, 19.061], [6.388, 4.01, 22.87], [1.143, 2.474, 20.746], [8.141, 3.684, 24.68], [8.14, 8.936, 24.681], [4.638, 5.124, 23.163], [2.401, 4.944, 18.905], [4.748, 4.509, 16.204], [10.134, 0.876, 20.45], [9.889, 9.258, 22.865], [1.147, 1.242, 24.628], [8.139, 10.373, 23.155], [2.641, 4.447, 16.863], [2.736, 6.259, 20.416], [7.322, 1.378, 17.502], [9.892, 1.284, 22.674], [4.641, 1.242, 24.627], [2.886, 4.011, 22.87], [7.132, 8.956, 14.819], [9.615, 2.708, 15.377], [4.64, 10.372, 23.156], [3.954, 2.28, 19.124], [1.137, 3.682, 24.688], [5.894, 8.431, 20.181], [9.006, 7.428, 16.732], [6.389, 6.534, 22.678], [2.889, 7.788, 24.26], [5.634, 1.251, 16.6], [2.889, 2.535, 24.255], [6.383, 6.561, 20.577], [9.89, 2.538, 24.256], [8.474, 7.678, 19.496], [9.801, 6.599, 20.525], [1.135, 8.935, 24.682], [1.139, 5.123, 23.163], [0.559, 3.884, 19.37], [8.98, 4.853, 15.558], [2.892, 1.288, 22.668], [8.3, 0.004, 21.019], [2.864, 1.41, 20.52], [4.635, 3.682, 24.684], [1.874, 9.197, 18.977], [8.837, 9.002, 17.962], [9.892, 4.007, 22.869], [8.132, 1.245, 24.625], [1.405, 10.361, 20.972], [1.145, 6.495, 24.632], [1.138, 10.374, 23.155], [1.015, 7.634, 20.093], [2.894, 6.538, 22.676], [2.888, 9.262, 22.873], [9.889, 6.534, 22.678], [8.141, 6.494, 24.634], [8.079, 5.532, 21.1], [3.828, 1.247, 17.454], [6.388, 1.285, 22.669], [4.64, 8.932, 24.681], [6.39, 7.786, 24.26], [4.609, 5.609, 21.01], [0.81, 3.631, 17.446], [9.89, 7.79, 24.257], [1.933, 0.787, 18.676], [6.199, 6.108, 18.69], [6.387, 2.537, 24.253], [8.141, 5.124, 23.16], [4.64, 6.491, 24.638], [8.947, 0.291, 16.903], [4.523, 0.193, 20.998], [1.226, 9.189, 15.928], [6.052, 6.368, 16.155], [9.768, 2.178, 19.001], [3.367, 7.79, 19.353], [7.929, 5.659, 17.544], [3.943, 6.426, 16.877], [6.74, 1.611, 19.314], [3.706, 9.748, 17.809], [0.406, 1.559, 16.95], [8.014, 3.339, 16.823], [5.107, 8.096, 18.007], [7.639, 9.937, 14.463], [0.309, 4.32, 12.552], [10.498, 6.567, 15.261], [4.952, 5.759, 16.379], [8.909, 3.598, 15.868], [6.943, 9.749, 18.245], [0.97, 8.502, 14.9], [2.732, 2.449, 16.361], [8.153, 0.417, 14.126], [1.145, 8.567, 17.106], [1.501, 10.417, 15.875]]}, "structure_after_r2SCAN": {"cell_angstrom": [10.5, 10.5, 30.0], "elements": "O Si O Si O O O O O O Si O Si O O O O Si O Si O O O Si O O Si O O O O Si Si Si O O Si O Si O O O O O O O Si Si Si O Si O Si Si O Si O O O O Si O Si Si O O O O O O Si O O Hf O O O O O O O Hf O O Hf O O Hf Hf Hf Hf O O O O O Hf O O O O O Hf O Hf Hf Hf O Hf O Hf Hf O O O Hf O Hf Hf O O O O Hf O O O O O O Hf O O Hf O O Hf O O Hf Hf O O O C O O O Dy O O O Dy O Dy C O Dy C C O O O O O O", "tags": "1000110001011011010110111001100111110001110011100010011110000100000001001121121222111222111222112121122121211221121121122122122221122211211222111111111111111111111111", "positions_angstrom": [[1.111, 3.091, 10.372], [8.499, 0.38, 6.535], [6.005, 5.307, 8.127], [9.253, 5.872, 7.07], [6.999, 2.17, 12.131], [6.947, 3.867, 10.104], [2.183, 1.842, 8.316], [8.112, 10.235, 7.978], [0.698, 2.908, 6.395], [6.146, 9.031, 9.415], [9.8, 2.844, 7.242], [9.503, 5.564, 10.532], [0.98, 1.808, 9.395], [5.594, 0.103, 7.509], [2.897, 3.538, 12.17], [9.078, 0.816, 11.421], [1.512, 9.627, 7.984], [6.414, 8.543, 10.928], [10.091, 1.973, 8.579], [9.083, 7.026, 9.958], [4.367, 3.903, 9.883], [7.318, 10.379, 5.523], [6.855, 1.0, 9.84], [4.053, 4.4, 11.407], [6.908, 9.842, 11.811], [7.854, 5.862, 6.238], [1.434, 7.113, 6.221], [0.188, 9.541, 12.497], [2.979, 8.266, 9.883], [1.994, 0.681, 5.955], [9.397, 4.352, 7.609], [0.476, 8.017, 12.01], [0.125, 0.486, 11.76], [1.33, 3.142, 11.977], [10.15, 6.741, 12.825], [4.985, 8.009, 11.55], [5.011, 2.874, 6.32], [5.503, 6.865, 6.02], [4.252, 7.87, 6.028], [7.676, 7.486, 10.709], [2.082, 7.767, 12.136], [0.92, 0.482, 10.328], [9.069, 6.907, 8.334], [4.816, 9.271, 5.312], [10.316, 7.965, 10.502], [3.531, 5.911, 11.217], [6.919, 3.753, 11.748], [2.5, 8.381, 8.376], [2.096, 2.129, 6.711], [8.59, 2.023, 6.513], [3.435, 7.508, 11.234], [5.71, 4.23, 5.739], [5.738, 3.947, 9.004], [9.611, 5.262, 12.111], [8.155, 4.594, 12.45], [7.467, 0.828, 11.347], [0.862, 1.698, 12.584], [1.685, 7.072, 7.84], [0.053, 6.23, 6.102], [9.991, 10.393, 6.229], [1.025, 9.971, 6.454], [5.467, 4.331, 12.219], [6.66, 10.376, 8.69], [6.28, 5.552, 6.526], [3.852, 8.416, 7.494], [5.303, 1.534, 5.438], [3.381, 3.003, 6.286], [5.571, 2.79, 7.865], [1.128, 8.597, 5.626], [2.125, 5.16, 15.509], [5.718, 0.02, 5.886], [2.946, 6.941, 5.535], [1.451, 4.952, 20.94], [6.9, 10.136, 20.226], [6.879, 8.977, 22.777], [10.155, 5.012, 18.886], [10.782, 9.589, 18.898], [6.876, 3.731, 22.778], [1.634, 2.179, 20.645], [8.629, 3.404, 24.589], [8.628, 8.656, 24.59], [5.126, 4.845, 23.072], [2.877, 4.642, 18.819], [5.209, 4.153, 16.074], [10.624, 0.576, 20.367], [10.377, 8.979, 22.774], [1.635, 0.962, 24.537], [8.627, 10.094, 23.064], [3.109, 4.136, 16.788], [3.224, 5.959, 20.326], [7.764, 1.061, 17.403], [10.38, 1.004, 22.583], [5.129, 0.962, 24.536], [3.375, 3.732, 22.779], [7.164, 8.836, 14.924], [10.129, 2.413, 15.304], [5.129, 10.092, 23.065], [4.436, 1.975, 19.003], [1.626, 3.402, 24.597], [6.352, 8.139, 20.078], [9.422, 7.119, 16.684], [6.878, 6.255, 22.587], [3.377, 7.508, 24.169], [6.081, 0.919, 16.503], [3.377, 2.256, 24.164], [6.871, 6.278, 20.494], [10.378, 2.258, 24.165], [8.962, 7.45, 19.475], [10.284, 6.315, 20.443], [1.623, 8.656, 24.591], [1.628, 4.843, 23.072], [1.028, 3.601, 19.287], [9.457, 4.55, 15.466], [3.38, 1.009, 22.577], [8.796, -0.287, 20.919], [3.356, 1.118, 20.428], [5.123, 3.402, 24.593], [2.358, 8.877, 18.847], [9.288, 8.71, 17.897], [10.381, 3.728, 22.778], [8.621, 0.966, 24.534], [1.892, 10.065, 20.868], [1.634, 6.215, 24.541], [1.626, 10.095, 23.064], [1.495, 7.338, 19.97], [3.382, 6.258, 22.584], [3.376, 8.983, 22.782], [10.377, 6.254, 22.587], [8.63, 6.214, 24.542], [8.57, 5.243, 21.003], [4.264, 0.921, 17.349], [6.876, 1.005, 22.578], [5.129, 8.652, 24.59], [6.879, 7.506, 24.169], [5.095, 5.322, 20.912], [1.282, 3.321, 17.372], [10.378, 7.511, 24.166], [2.439, 0.475, 18.585], [6.69, 5.816, 18.608], [6.876, 2.257, 24.162], [8.63, 4.844, 23.069], [5.128, 6.212, 24.546], [9.394, -0.012, 16.8], [5.005, -0.092, 20.903], [1.644, 8.872, 15.831], [6.552, 5.981, 16.058], [10.246, 1.881, 18.928], [3.851, 7.471, 19.243], [8.392, 5.31, 17.463], [4.454, 6.074, 16.807], [7.218, 1.307, 19.222], [4.151, 9.404, 17.67], [0.854, 1.232, 16.936], [8.501, 3.025, 16.732], [5.589, 7.785, 17.921], [7.582, 9.861, 14.571], [0.331, 4.299, 12.545], [10.949, 6.305, 15.26], [5.442, 5.395, 16.283], [9.401, 3.291, 15.78], [7.406, 9.453, 18.157], [1.317, 8.275, 14.76], [3.176, 2.134, 16.271], [8.015, 0.375, 14.214], [1.602, 8.156, 16.952], [1.957, 10.091, 15.862]]}, "notes_on_the_results": {"known_limit": "Where our DFT code holds a lanthanide's 4f shell in the core, it uses pslibrary's PAW files with an added f projector. That projector was set by agreement with VASP, so a repeat in VASP isn't wholly independent. "}, "run_times": ["melt and quench of 2 cells with the learned potential PET-MAD, 64 runs (166 atoms): 3,417 to 6,874 s each on 4 vCPUs (AMD EPYC, Intel Xeon).", "r²SCAN relaxation in our DFT code, 124 runs (166 atoms): 164 to 922 s each on 16 vCPUs (AMD EPYC, Intel Xeon).", "HSE06 single point in our DFT code, 4 runs (166 atoms): 474 to 797 s each on 16 vCPUs (AMD EPYC, Intel Xeon)."]}